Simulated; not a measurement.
{"formula": "HfNiSn", "space_group": "F-43m", "property": "relaxed structure and ground state", "method": {"name": "revPBE", "program": "dft", "in_general": "The crystal is relaxed with density functional theory in a plane-wave PAW code, using revPBE, a GGA functional, with spin. DFT starts from a learned potential's guess (PET-MAD or PET-OMat) where that lies near the starting structure, and from the starting structure too where the guess goes far. A few collinear magnetic orders are tried wherever a moment survives, and the relaxation keeps the starting symmetry unless such an order lowers it. All this is at 0 K, for perfectly ordered crystals, without zero-point energy, spin–orbit coupling, a Hubbard U or long-range dispersion forces."}, "values": {"volume_Å3_per_atom": 19.46, "density_g_per_cm3": 10.13, "formation_energy_eV_per_atom": -0.595, "band_gap_eV": 0.38, "least_direct_gap_eV": 1.15, "magnetic_order": "none"}, "structure": {"cell": {"a": 6.158}, "sites": [["Hf", "4a", 0, 0, 0], ["Ni", "4c", 0.25, 0.25, 0.25], ["Sn", "4b", 0.5, 0.5, 0.5]], "relaxed_in": "revPBE", "starting_structure": "a calculated one from the Materials Project", "before_relaxation": {"space_group": "F-43m", "cell": {"a": 6.069}, "sites": [["Hf", "4a", 0, 0, 0], ["Ni", "4c", 0.25, 0.25, 0.25], ["Sn", "4b", 0.5, 0.5, 0.5]]}}, "notes_on_the_results": {"notes": ["Relaxed HfNiSn: space group F-43m, 3 atoms in the primitive cell, 19.46 Å³ per atom, 10.13 g/cm³", "Neighbours: Hf has 4 Ni at 2.67 Å and 6 Sn at 3.08 Å. Ni has 4 Hf at 2.67 Å and 4 Sn at 2.67 Å. Sn has 4 Ni at 2.67 Å and 6 Hf at 3.08 Å.", "Formation energy: −0.595 eV per atom, from hcp Hf (space group P6_3/mmc), ferromagnetic fcc Ni (space group Fm-3m) and grey Sn (space group Fd-3m).", "Magnetism: no moments survive from a start with parallel spins.", "Band gap (revPBE): 0.38 eV, indirect, from Γ to X. The least direct gap is 1.15 eV, at X."]}, "run_times": {"this_calculation": ["revPBE single point, 3 runs (3 atoms): from 1 s (9×9×9 k-mesh) to 6 s (6×6×6 k-mesh, spin-polarised) on 4 vCPUs, summing to 9 s.", "revPBE relaxation (3 atoms, 7×7×7 k-mesh, 5 steps): 4 s on 4 vCPUs (AMD EPYC).", "revPBE single point with band energies, 3 runs (3 atoms, 7×7×7 k-mesh): from 1 s (bands at 12 k-points) to 2 s (bands at 73 k-points) on 4 vCPUs (AMD EPYC), summing to 4 s.", "Together these used 68 vCPU-seconds."]}}